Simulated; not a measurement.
{"property": "binding of a point defect to a dislocation", "host": "GaAs", "host_structure": "zinc-blende", "dislocation": "Lomer edge dislocation", "burgers_vector": "1/2⟨110⟩, 4.01 Å long", "line": "⟨110⟩", "glide_plane": "{001}", "core": "Ga core", "form": "5/7 ring (rings as seen along the line)", "defect": "As in place of Ga", "series": ["Substitutes for Ga, and its vacancy, at the Lomer edge dislocation (Ga core) in GaAs, by defect", "As in place of Ga at the dislocations of GaAs, by dislocation"], "definition": "The defect's energy in the perfect crystal less that at its best place found at the core, each over the same cell without it, so that a positive value means attraction. The defect is defined by the atoms added and removed, and may take any shape. The main value has the Fermi level 47% of the way up each method's own gap, which is about as near to the middle as the clean cores stay neutral in HSE06, and on each side the charge that HSE06 makes stable there, among those found. The cores' own bands keep their filling.", "cell": "A periodic cell of 560 atoms, 16.0 Å long along the line, has two straight dislocations of opposite sign. Each lies 20 Å from the nearest other, and the cell was strained to cancel its mean stress, except along the line. The two cores are chemically unlike, and can carry opposite charges, which shifts each one's electrostatic potential. One dislocation takes the defect.", "method": "Plane-wave PAW DFT in our DFT code, at 0 K, with no vibrations or spin–orbit coupling. Every run has a cutoff of 330 eV (the middle of its fade, and below the program's default for many elements), with our DFT code's larger frozen core for As, and Gaussian smearing of 0.01 eV. r²SCAN relaxed the structures, at its own lattice. The values in HSE06 and a dielectric-dependent r²SCAN hybrid (8.6% exact exchange, which is 1/ε∞ in r²SCAN) are single points on those. Each supercell's energy follows our DFT code's search for lower electronic states, magnetic ones included. The reference is a perfect supercell of 576 atoms with the same length along the line. Forces are under 0.02 eV/Å, at the k-point (¼, ¼, ¼). Charged cells have Kumagai and Oba's correction, with r²SCAN's static permittivity (a mean of 13.7), and the two cells are aligned by the potential at the atoms farthest from the cores. A charge counts only where our own test finds its carriers bound to the defect, and not spread through the cell or along a core. A carrier that only a hybrid's own relaxation would trap is missed.", "search": "At the core the learned potential PET-MAD made 54 relaxations, from unlike sites and from random leaps. At each charge of the main search another learned potential relaxed 34 starts. DFT relaxed 22 structures: the lowest of those and some sites picked for their strain or bonding, and at other charges its own lowest and some with a bond opened. The perfect crystal was searched likewise, with 15 in DFT.", "known_errors": "This kind of calculation missed its small check against measurements. In Si, r²SCAN binds neutral O 44% and neutral B 90% more strongly than measured, and neutral Au 53% more weakly, though measurements average over sites. A weaker check of sites, mostly against images of nitride alloys, passed with 9 of 10: in eight cases in GaN, AlN and diamond (four from one experiment) r²SCAN puts the solute on the observed side of the core, as its size alone would, and in GaN it picks the dislocation that gathers more Al, but not the one that gathers more Mg. Binding energies in other hosts, and the charge levels, are unchecked. In 15 repeats, a cell with 1.8 times the atoms changed r²SCAN's binding by 0.025 eV (3%) on average, and by up to 0.08 eV (20%) for a charged dopant in GaAs. In 5, a longer line changed it by 0.016 eV (1%) on average. In 29 random cases, two searches from different seeds, one twice as wide and neither with exchanges of atoms, gave main values within 0.05 eV in 25. For a vacancy and an interstitial in SiC they differed by 0.6 and 0.7 eV (19 and 66%). In 6 cases the energy at some charge differed by over 0.1 eV, so the other charges and the levels are less sure. On 67 bindings in 14 semiconductors, r²SCAN in VASP differed by 0.024 eV (2%) on average, and at most by 0.18 eV (43%), for Cu in InP. That leaves out five in which VASP ended in another spin state, and those in which it gave no value. In 58 tests of r²SCAN, PBEsol and RPBE on small cells, these settings gave forces within 0.5% of those at 600 eV with the default cores.", "doubts": ["A charged defect's binding here includes the electrostatic potential of a charged line, which depends on the distance to the other core, and in a real crystal on its screening.", "Some of these results are doubtful; see the notes after them."], "charge": {"at_the_core": 2, "in_the_perfect_crystal": 1}, "binding_energy_eV": {"r²SCAN": 1.86, "HSE06": 2.04, "dielectric-dependent r²SCAN hybrid": 1.96}, "agreement": "All find attraction. They span 0.18 eV, or 9% of their mean size.", "by_charge": {"+2": {"r²SCAN at the core": "3 As + 1 Ga at 2.44–2.66 Å, 0.0 μB", "r²SCAN in the perfect crystal": "4 As at 2.49 Å, 0.0 μB", "binding_eV": {"r²SCAN": 2.1, "HSE06": 2.18}}, "+1": {"r²SCAN at the core": "3 As at 2.48 Å, 1.0 μB, and metastable, as freeing carriers to a band gains 0.28 eV", "r²SCAN in the perfect crystal": "4 As at 2.55–2.56 Å, 1.0 μB"}, "0": {"r²SCAN at the core": "3 As at 2.47–2.48 Å, 0.0 μB", "r²SCAN in the perfect crystal": "4 As at 2.60–2.61 Å, 0.0 μB", "binding_eV": {"r²SCAN": 1.43, "HSE06": 1.51}}, "−1": {"r²SCAN at the core": "not calculated", "r²SCAN in the perfect crystal": "3 As at 2.51–2.53 Å, 1.0 μB, and metastable, as freeing carriers to a band gains 0.60 eV"}, "−2": {"r²SCAN at the core": "leaves electrons in a band", "r²SCAN in the perfect crystal": "4 As at 2.53–3.12 Å, 0.0 μB, and metastable, as freeing carriers to a band gains 1.17 eV"}}, "charge_levels": {"about": "Transitions between the charges that count, in eV above the perfect crystal's valence edge, so with no shallow, hydrogen-like ones. HSE06 has only the charges that r²SCAN makes stable in or near its gap, at the core or in the crystal. The core's are given only within the window in which the clean core stays neutral, as judged by the clean array's bands and by opening a bond to trap two carriers.", "r²SCAN": {"crystal's_gap": 0.96, "in_the_perfect_crystal": {"+2/+1": 0.22, "+1/0": 0.61}, "window": [0.24, 0.37], "at_the_core": "none found", "binding_eV_with_the_Fermi_level_at_the_window's_ends": [2.07, 1.94]}, "HSE06": {"crystal's_gap": 1.36, "in_the_perfect_crystal": {"+2/+1": 0.5, "+1/0": 0.86}, "window": [0.28, 0.69], "at_the_core": "none found", "binding_eV_with_the_Fermi_level_at_the_window's_ends": [2.18, 1.99]}}, "by_place": {"about": "r²SCAN's binding at each unlike place that it relaxed, with the charge 0 there and in the perfect crystal. It leaves out 5 where the defect didn't hold that charge or the other dislocation changed, which may be lower. ", "columns": ["x from the core's middle (Å)", "y", "the clean site's volume (% over the crystal's)", "nearest atoms", "binding (eV)"], "rows": [[-2.7, 1.5, 10.4, "3 As at 2.47–2.48 Å", 1.43], [0.0, 4.2, 11.0, "4 As at 2.61–2.77 Å", 0.6], [-10.0, 7.4, 0.0, "4 As at 2.49–2.67 Å", 0.22, "between the dislocations"]]}, "structures_in_r²SCAN": {"about": "Of the main states. Atoms are given in Å from the guest, with z along the line, and at the core y normal to {001}. The crystal's nearest neighbours are 2.45 Å apart. A Löwdin charge depends on its basis, and suits only a comparison of the two places.", "clean_core": {"period_ang": 4.01, "in_8.02_ang_of_line": {"rings_of_3_4_5_or_7_atoms": {"5": 4, "7": 4}, "atoms_without_their_four_usual_neighbours": {"Ga bonded to 3 As and 1 Ga": 4}}, "shortest_and_longest_bonds_ang": {"Ga–As": [2.37, 2.71], "Ga–Ga": [2.43, 2.44]}, "least_and_greatest_bond_angle_deg": [98, 133]}, "at_the_core": {"ang_from_the_core's_middle": 2.1, "side": "the extra half-plane's (compressed)", "clean_site's_Voronoi_volume_percent_over_the_crystal's": 1.9, "clean_site's_neighbours": {"As": 3, "Ga": 1}, "electron's_potential_energy_at_the_clean_site_over_the_far_atoms'_eV": 0.92, "nearest_atoms": "3 As + 1 Ga at 2.44–2.66 Å", "ang_off_its_site": 0.08, "host_atoms_that_moved_over_0.3_bonds": 0, "Lowdin_charge_e": 0.22, "moment_added_to_the_cell_muB": 0.0, "charge_correction_eV": 0.21, "atoms": ["As 0.00 0.00 0.00", "As 1.63 1.82 0.00", "As 0.58 -1.23 -2.04", "As 0.58 -1.23 2.04", "Ga -2.66 -0.05 0.00", "Ga -1.25 -2.77 -2.00", "Ga -1.25 -2.77 2.00", "As -3.05 -1.23 -2.05", "As -3.05 -1.23 2.05", "Ga 3.90 0.44 0.00", "Ga 1.13 3.24 2.04", "Ga 1.13 3.24 -2.04", "Ga -0.06 0.16 -4.04", "Ga -0.06 0.16 4.05", "Ga 2.59 -2.57 1.97", "Ga 2.59 -2.57 -1.97", "As -1.24 -4.08 0.00"]}, "in_the_perfect_crystal": {"nearest_atoms": "4 As at 2.55–2.56 Å", "ang_off_its_site": 0.0, "host_atoms_that_moved_over_0.3_bonds": 0, "Lowdin_charge_e": 0.22, "moment_added_to_the_cell_muB": 1.0, "guest's_Hirshfeld_moment_muB": 0.07, "charge_correction_eV": 0.05, "atoms": ["As 0.00 0.00 0.00", "As 0.00 2.55 0.00", "As 1.21 -0.85 2.08", "As 1.21 -0.85 -2.08", "As -2.41 -0.85 0.00", "Ga -0.02 0.02 4.04", "Ga -0.02 0.02 -4.05", "Ga -1.18 3.29 -2.04", "Ga -1.18 3.29 2.04", "Ga 1.16 -3.32 2.00", "Ga 1.16 -3.32 -2.00", "Ga -2.31 -3.32 0.00", "Ga -3.50 0.02 2.04", "Ga -3.50 0.02 -2.04", "Ga 2.36 3.29 0.00", "Ga 3.52 0.02 -2.00", "Ga 3.52 0.02 2.00"]}}, "notes_on_the_results": {"doubts": ["In r²SCAN the clean cell would itself take up charge at that Fermi level, so the neutral line isn't the true reference there.", "So whatever happens over about 5 Å from a core may owe more to the cell than to a lone dislocation."]}, "run_times": ["r²SCAN relaxation of the host alone in the dipole's cell, with a search for lower electronic states, in our DFT code (560 atoms): 49 s on one H200.", "a search of a defect's sites and shapes, with the learned potential PET-MAD, 2 runs (560 to 576 atoms): 210 to 363 s each on 16 vCPUs (Intel Xeon).", "r²SCAN relaxation of the defect in the dipole's cell, with a search for lower electronic states, in our DFT code, 22 runs (560 atoms): 44 to 222 s each on one H100.", "relaxations with a learned potential, and not DFT, 9 runs (560 to 576 atoms): 3 to 15 s each on one shared H100.", "HSE06 single point of the defect in the dipole's cell, with a search for lower electronic states, in our DFT code, 2 runs (560 atoms): 89 to 91 s each on one H100.", "HSE06 single point of the host alone in the dipole's cell, with a search for lower electronic states, in our DFT code (560 atoms): 83 s on one H200.", "r²SCAN relaxation of carriers that the clean core traps, in the dipole's cell, with a search for lower electronic states, in our DFT code, 2 runs (560 atoms): 45 to 52 s each on one H200.", "HSE06 single point of carriers that the clean core traps, in the dipole's cell, with a search for lower electronic states, in our DFT code (560 atoms): 82 s on one H200.", "dielectric-dependent r²SCAN hybrid single point of the defect in the dipole's cell, with a search for lower electronic states, in our DFT code (560 atoms): 120 s on one H100.", "dielectric-dependent r²SCAN hybrid single point of the host alone in the dipole's cell, with a search for lower electronic states, in our DFT code (560 atoms): 116 s on one H200.", "r²SCAN relaxation of the host alone in the perfect supercell, with a search for lower electronic states, in our DFT code (576 atoms): 41 s on one H100.", "r²SCAN relaxation of the defect in the perfect supercell, with a search for lower electronic states, in our DFT code, 15 runs (576 atoms): 45 to 145 s each on one H100.", "HSE06 single point of the defect in the perfect supercell, with a search for lower electronic states, in our DFT code, 3 runs (576 atoms): 94 to 108 s each on one H100.", "HSE06 single point of the host alone in the perfect supercell, with a search for lower electronic states, in our DFT code (576 atoms): 87 s on one H200.", "dielectric-dependent r²SCAN hybrid single point of the defect in the perfect supercell, with a search for lower electronic states, in our DFT code (576 atoms): 126 s on one H100.", "dielectric-dependent r²SCAN hybrid single point of the host alone in the perfect supercell, with a search for lower electronic states, in our DFT code (576 atoms): 114 s on one H200."]}